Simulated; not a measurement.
{"formula": "Zn2InGaO5", "space_group": "P6_3/mmc", "property": "surface energy and band edges", "of": {"face": "(1 1 -2 0)", "termination": "Zn2InGaO5, with Zn2InGaO5 at 1.65 Å beneath it as cut"}, "method": {"name": "r²SCAN on a slab, with HSE06 for the band edges that are marked so", "program": "dft", "known_error": "In our tests on ten faces, ionisation energies were on average 0.4 eV off in HSE06 and 0.8 in r²SCAN, and up to 1.1 and 1.7 too low (MgO), and seven faces' affinities 0.3 and 0.4 eV off on average, and up to 0.9 and 1.2; the surface energy is untested."}, "notes": ["The cut breaks 6.3 In–O (2.19 Å), 6.3 Zn–O (2.00 Å) and 3.1 Ga–O (1.91 Å) bonds per nm², for the two new faces together.", "The slab is bare and stoichiometric. A learned potential (PET-OMat) chose its cut and starting positions, from which r²SCAN relaxed it, with its middle held. A reconstruction may have been missed.", "The remaining notes are on the crystal's structure and ground state.", "The gap of an oxide of Zn, Cd, In or tetravalent Sn in r²SCAN is often half the real one."], "structure": {"cell": {"a": 3.3, "c": 22.372}, "sites": [["Zn", "4f", "1/3", "2/3", 0.1357], ["In", "2a", 0, 0, 0], ["Ga", "2b", 0, 0, 0.25], ["O", "2c", "1/3", "2/3", 0.25], ["O", "4e", 0, 0, 0.1623], ["O", "4f", "1/3", "2/3", 0.0482]], "relaxed_in": "r²SCAN", "starting_structure": "a calculated one from the Materials Project", "slab": {"atoms": 198, "thickness_A": 18.1, "surface_cell": {"a": 5.72, "b": 22.37, "gamma": 90.0}}}, "values": {"surface_energy_J_per_m2": 1.23, "ionisation_energy_eV": 6.25, "electron_affinity_eV": 4.43, "ionisation_energy_hse06_eV": 7.08, "electron_affinity_hse06_eV": 4.01, "gap_at_face_eV": 1.82, "tensile_surface_stress_averaged_over_directions_N_per_m": 0.8, "outer_atoms_move_out_from_slab_middle_A": {"Zn": -0.24, "In": -0.15, "Ga": -0.14, "O": 0.02}}, "ground_state": {"method": "r²SCAN", "program": "dft", "energy_above_hull_meV_per_atom": 16, "magnetic_order": "none"}, "run_times": {"this_property": ["The learned potential PET-OMat, first guess at the structure, which DFT may not use (18 atoms): 11 s on 4 vCPUs (AMD EPYC).", "The learned potential PET-OMat, screening and relaxations of candidate slabs, 5 runs: from 55 s (at most 128 atoms, 1 face) to 4.7 min (at most 200 atoms, 5 faces) on 16 vCPUs, summing to 14 min.", "r²SCAN relaxation in a fixed cell, 6 runs (cell with vacuum): from 32 s (72 atoms, 5 k-points, 5 steps) to 1.9 min (198 atoms, 3 k-points, 5 steps) on 16 vCPUs, summing to 5.9 min.", "r²SCAN single point, 6 runs: from 12 s (18 atoms, 60 k-points) to 62 s (72 atoms, 4 k-points, cell with vacuum) on 4 vCPUs, summing to 3.4 min.", "r²SCAN single point, 12 runs: from 25 s (72 atoms, 7 k-points, cell with vacuum) to 8.0 min (108 atoms, 51 k-points, cell with vacuum) on 16 vCPUs (AMD EPYC), summing to 24 min.", "r²SCAN single point with band energies, 3 runs (cell with vacuum): from 79 s (108 atoms, 7 k-points, bands at 16 k-points) to 3.4 min (198 atoms, 4 k-points, bands at 13 k-points) on 16 vCPUs (AMD EPYC), summing to 6.2 min.", "r²SCAN single point with band energies (18 atoms, 49 k-points, bands at 1 k-point): 12 s on 4 vCPUs (AMD EPYC).", "HSE06 single point with band energies (18 atoms, 49 k-points, bands at 3 k-points): 29 s on 16 vCPUs (AMD EPYC).", "HSE06 single point (72 atoms, 4 k-points, cell with vacuum): 18 min on 16 vCPUs (AMD EPYC).", "HSE06 single point (126 atoms, 3 k-points, cell with vacuum): 38 min on 32 vCPUs (Intel Xeon).", "HSE06 single point, unfinished (72 atoms, 4 k-points, cell with vacuum): 6.7 h on 16 vCPUs (AMD EPYC).", "Together these used 146 vCPU-hours.", "These runs were for 5 cuts of its faces together."]}}